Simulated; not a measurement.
{"formula": "Na2Ag2TiS4", "space_group": "I-42m", "property": "spin–orbit splittings at the band edges", "method": {"name": "r²SCAN with spin–orbit coupling", "program": "dft", "known_error": "In our tests on 11 semiconductors with no atom heavier than tellurium, r²SCAN's split-off energies were typically 5% under the measured ones (in Carrier and Wei, arXiv:cond-mat/0403409), while its gaps are usually too narrow, and its spin splittings have had only one test against measurement (Sakano et al., arXiv:1205.3005)."}, "notes": ["The bands, and so the gap, were made self-consistent with spin–orbit coupling, with no atom moved.", "Coordinates of k are in the reciprocal axes of the conventional cell.", "The remaining notes are on the crystal's structure and ground state.", "r²SCAN+rVV10 puts Cu's and Ag's filled d levels too high, so such a compound's gap is typically 0.6 to 1.1 eV too narrow, and can close."], "structure": {"cell": {"a": 6.046, "c": 11.919}, "sites": [["Na", "4e", 0, 0, 0.2925], ["Ag", "4c", 0, 0.5, 0], ["Ti", "2a", 0, 0, 0], ["S", "8i", 0.2131, 0.2131, 0.1148]], "relaxed_in": "r²SCAN+rVV10", "starting_structure": "a calculated one, made by putting other elements into a structure from the Materials Project or the Crystallography Open Database and relaxing it with the learned potential PET-OMat"}, "values": {"r²SCAN_gap_without_the_coupling_eV": 1.93, "r²SCAN_gap_with_the_coupling_eV": 1.92, "valence_top_at": "near k = (0.5, 0.5, 0.17)", "conduction_bottom_at": "zone-boundary point k = (0, 0, 1)", "valence_spin_splitting_meV": 0, "valence_spin_splitting_coefficient_α_eV_Å": 0.05, "conduction_spin_splitting_meV": 0, "conduction_spin_splitting_coefficient_α_eV_Å": "under 0.05"}, "ground_state": {"method": "r²SCAN+rVV10", "program": "dft", "energy_above_hull_meV_per_atom": 27, "magnetic_order": "none"}, "notes_on_the_results": {"notes": ["Without the coupling, neither edge is a threefold level that lies clear of the other bands, so no split-off energy is given.", "Spins at the valence edge: the band's two branches lie within 1 meV of each other. Near the zone-boundary point k = (0.5, 0.5, 0) they part by 2αk, with a linear coefficient α of 0.05 eV Å along [1 −1 0], under 0.05 along [1 1 0], and next to nothing at right angles to both. The spins turn the opposite way to k as k goes round the point, in Dresselhaus's pattern. Their component along any one axis makes up at most 70% of their squared length, with each direction of k weighted by its splitting squared. The points that are equivalent to it, or nearly, have other axes, and over them all the share is 50%. Rashba's pattern makes up 4% of the spins' squared length, with the same weights.", "Spins at the conduction edge: the band's two branches lie within 1 meV of each other. Near the zone-boundary point k = (0, 0, 1) they have no splitting that is linear in k, or one with a coefficient under 0.05 eV Å. The fit gives about 0.021, which is too small to be resolved here."]}, "run_times": {"this_property": ["r²SCAN single point, 2 runs (9 atoms): 7 s (75 k-points) and 13 s (200 k-points) on 4 vCPUs (Intel Xeon).", "r²SCAN single point with band energies, 3 runs (9 atoms, 75 k-points): from 8 s (bands at 10 k-points) to 17 s (bands at 50 k-points) on 4 vCPUs (Intel Xeon), summing to 41 s.", "r²SCAN+SOC single point with band energies (9 atoms, 75 k-points, with a search for the band edges over many further k-points): 19 s on 16 vCPUs (AMD EPYC).", "Together these used 9.1 vCPU-minutes."]}}